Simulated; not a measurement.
{"formula": "Co2(TeO3)Br2", "space_group": "Pccn", "property": "magnetic ground state among collinear orders", "method": {"name": "r²SCAN+U+rVV10 (U = 2.3 eV on Co)", "program": "dft", "known_error": "On oxides and halides with a U in our tests, it told rightly whether a magnet has a net moment or is an antiferromagnet in 158 of 184, missed measured ordered moments by 0.3 μB on average, and gave an order to 10 of 11 that really have none. Its competing phases and elements may have used any of our builds. Put on one zero, their energies agreed within 0.13 meV per atom in nine of ten, but about one magnetic run in fifty ended in another state."}, "notes": ["The moments are spins alone, and a site's is that within a sphere whose radius is about 0.4 of its atom's shortest bond.", "A label such as Co1 counts that element's sites, in the structure's order.", "The values with spin–orbit coupling rest on a further run, with no atom moved and the spins started along c. All the others leave it out.", "In our tests on oxides, the gap in r²SCAN with a U missed measured ones by 0.5 eV on average, and was about as often too wide as too narrow."], "caution": "Some of these results are doubtful; see the notes after them.", "values": {"magnetic_order": "antiferromagnetic", "kind_of_order_is_decided_in_this_method": true, "net_moment_μB_per_formula_unit": 0.0, "site_moments_μB": {"Co1": [2.46, -2.46], "Co2": [2.56, -2.56], "Br1": [0.05, -0.05], "O1": [0.07, -0.07], "O2": [0.04, -0.04]}, "with_spin_orbit": {"sizes_of_spin_moments_μB": {"Co": 2.51}}, "without_it_on_the_same_k_points": {"sizes_of_spin_moments_μB": {"Co": 2.51}}, "list_of_orders": [{"order": "spins opposed in none of the Co1–Co2 pairs at 3.19 Å, all at 3.61 Å, all of the Co2–Co2 pairs at 3.88 Å and all of the Co1–Co1 pairs at 6.05 Å", "energy_meV_per_magnetic_atom": -12.9}, {"order": "the ground state's order (spins opposed in none of the Co1–Co2 pairs at 3.19 Å, all at 3.61 Å, all of the Co2–Co2 pairs at 3.88 Å and none of the Co1–Co1 pairs at 6.05 Å)", "energy_meV_per_magnetic_atom": -12.9}, {"order": "spins opposed in 1/4 of the Co1–Co2 pairs at 3.19 Å, 3/4 at 3.61 Å, all of the Co2–Co2 pairs at 3.88 Å and half of the Co1–Co1 pairs at 6.05 Å", "energy_meV_per_magnetic_atom": -11.7}, {"order": "spins opposed in all of the Co1–Co2 pairs at 3.19 Å, all at 3.61 Å, none of the Co2–Co2 pairs at 3.88 Å and none of the Co1–Co1 pairs at 6.05 Å", "energy_meV_per_magnetic_atom": -10.1}, {"order": "parallel spins", "energy_meV_per_magnetic_atom": 0}]}, "structure": {"cell": {"a": 10.511, "b": 15.731, "c": 7.699}, "sites": [["Co", "8e", 0.0006, 0.1019, 0.1545], ["Co", "8e", 0.2293, 0.0386, 0.3926], ["Te", "8e", 0.0254, 0.0996, 0.7102], ["Br", "8e", 0.0919, 0.2069, 0.3441], ["Br", "8e", 0.2127, 0.6215, 0.4562], ["O", "8e", 0.0519, 0.0097, 0.3125], ["O", "8e", 0.0854, 0.0784, 0.9378], ["O", "8e", 0.1897, 0.063, 0.6444]], "relaxed_in": "r²SCAN+U+rVV10 (U = 2.3 eV on Co)", "starting_structure": "a calculated one from the Materials Project"}, "ground_state": {"method": "r²SCAN+U+rVV10", "program": "dft", "energy_above_hull_meV_per_atom": 2}, "notes_on_the_results": {"notes": ["By their coarse meshes of k-points, the list's energies can be several meV off.", "Spins are parallel out to 3.18 Å, and opposed in all of the Co1–Co2 pairs at 3.62 Å and in all of the Co2–Co2 pairs at 3.87 Å.", "This is the lowest state found from 83 collinear starts. The list's distances and energies, per Co, are from rougher runs with fewer k-points, on the structure relaxed from parallel spins. With the two compared states relaxed and with the full k-points, this state lies 13.3 meV per Co below parallel spins. The list leaves out further states, from −11.6 up.", "The electrons with a U may settle in several states, and this is the lowest that a search found in this cell."]}}